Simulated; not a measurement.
{"formula": "TiNb4Sn", "space_group": "Cmmm", "property": "magnetic ground state among collinear orders", "method": {"name": "r²SCAN", "program": "dft", "known_error": "On metals with no moment on V to Ni or in an f shell in our tests, it told rightly whether a magnet has a net moment or is an antiferromagnet in 4 of 7, gave moments to 7 of 18 that have no magnetic order, and made weak magnets' moments several times too large. Its competing phases and elements may have used any of our builds. Put on one zero, their energies agreed within 0.13 meV per atom in nine of ten, but about one magnetic run in fifty ended in another state."}, "notes": ["The moments are spins alone, and a site's is that within a sphere whose radius is about 0.4 of its atom's shortest bond.", "A label such as Nb2 counts that element's sites, in the structure's order.", "The values with spin–orbit coupling rest on a further run, with no atom moved and the spins started along c. All the others leave it out.", "r²SCAN can give a metal moments that are too large, or that the real one lacks, and can choose the wrong order."], "caution": "Some of these results are doubtful; see the notes after them.", "structure": {"cell": {"a": 3.492, "b": 13.785, "c": 4.579}, "sites": [["Ti", "2a", 0, 0, 0], ["Nb", "4i", 0, 0.3347, 0], ["Nb", "4j", 0, 0.1685, 0.5], ["Sn", "2c", 0.5, 0, 0.5]], "relaxed_in": "r²SCAN", "starting_structure": "a calculated one from the Alexandria database"}, "values": {"magnetic_order": "antiferromagnetic", "kind_of_order_is_decided_in_this_method": false, "net_moment_μB_per_formula_unit": 0.0, "site_moments_μB": {"Ti": [0.61, -0.61], "Nb2": [0.05, -0.05]}, "with_spin_orbit": {"sizes_of_spin_moments_μB": {"Ti": 0.62}}, "without_it_on_the_same_k_points": {"sizes_of_spin_moments_μB": {"Ti": 0.62}}, "list_of_orders": [{"order": "spins opposed in none of the Ti–Ti pairs at 3.49 Å, all at 4.58 Å and none at 7.12 Å", "energy_meV_per_magnetic_atom": -3.0}, {"order": "the ground state's order (spins opposed in all of the Ti–Ti pairs at 3.49 Å, none at 4.58 Å and half at 7.12 Å)", "energy_meV_per_magnetic_atom": -2.4}, {"order": "parallel spins (0.5 μB on Ti)", "energy_meV_per_magnetic_atom": 0}, {"order": "spins opposed in all of the Ti–Ti pairs at 3.49 Å, all at 4.58 Å and half at 7.12 Å", "energy_meV_per_magnetic_atom": 8.4}]}, "ground_state": {"method": "r²SCAN", "program": "dft", "energy_above_hull_meV_per_atom": 49}, "notes_on_the_results": {"notes": ["By their coarse meshes of k-points, the list's energies can be several meV off.", "The magnetic order is undecided, since the lowest states are too close to rank with confidence. One of them has a net moment of 0.7 μB per formula unit, and the values are for another. Spins are opposed in all of the Ti–Ti pairs at 3.49 Å and in none at 4.58 Å. The spins form alternating (110) layers, 3.4 Å apart.", "This is the lowest state found from nine collinear starts. The list's distances and energies, per Ti, are from rougher runs with fewer k-points, on the structure relaxed from parallel spins. With the two compared states relaxed and with the full k-points, this state lies 3.7 meV per Ti below parallel spins. The order that is lowest in the list has no final run to set against this one, so the pattern of the opposed spins is in doubt. The list leaves out further states, from +10.3 up."]}}